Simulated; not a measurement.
{"formula": "Ca2YIn9", "space_group": "P4/mmm", "property": "optical response and colour of a metal", "method": {"name": "r²SCAN", "program": "dft", "known_error": "In our tests on 21 metals, its reflectance near 633 nm missed the measured one by 4 percentage points in the median, but by 19 to 28 in copper, TiN and AuAl₂, and in an earlier test by 38 in VN."}, "notes": ["The spectrum is that of independent particles, without local fields or spin–orbit coupling. The free electrons' damping isn't calculated, but taken as 0.1 eV. The transitions between bands are smeared by 0.1 eV, and their lifetimes, which would smooth peaks and dips, are left out.", "A reflectance is a flat surface's at normal incidence, and the colour is that of its mirror reflection in daylight. They and ε are means over polarisations. The film is free-standing and has that mean ε, and the sunlight is AM1.5G. The sphere is far smaller than the wavelength, and a value for a range is a mean over photon energy.", "The lowest plasmon is taken as the first energy at which ε₁ rises through zero with an ε₂ under 2, or under 5 if that zero is sharp. The strongest peak of energy loss can lie far higher. Over 8 eV ε₁ often grazes zero, so the plasmon can be many eV wide, and another zero could have counted. Its energy hasn't been tested against measurement."], "structure": {"cell": {"a": 4.654, "c": 13.992}, "sites": [["Ca", "2g", 0, 0, 0.3314], ["Y", "1a", 0, 0, 0], ["In", "1c", 0.5, 0.5, 0], ["In", "2e", 0, 0.5, 0.5], ["In", "2h", 0.5, 0.5, 0.3324], ["In", "4i", 0, 0.5, 0.1652]], "relaxed_in": "r²SCAN", "starting_structure": "a calculated one from the Alexandria database"}, "values": {"unscreened_plasma_energy_of_free_electrons_eV": 6.3, "least_unscreened_plasma_energy_over_polarisations_eV": 6.13, "polarisation_of_plasmon_and_onset": "none, as they are those of the mean ε", "lowest_plasmon_eV": 11.72, "interband_onset_eV": null, "reflectance_percent": {"450 nm": 78, "550 nm": 80, "633 nm": 81, "650 nm": 81}, "permittivity_at_633_nm": {"ε1": -27, "ε2": 19}, "interband_ε2": {"0.5 eV": 71, "0.75 eV": 67, "1 eV": 51, "1.25 eV": 50, "1.5 eV": 42, "2 eV": 17, "3 eV": 6.4, "5 eV": 5.6}, "plasmonic_quality_−ε1/ε2_at_633_nm": 1.4, "colour_CIELAB": {"L*": 92, "a*": 0, "b*": 2, "C*": 2}, "sunlight_absorbed_by_an_opaque_piece_percent": 21, "daylight_through_a_10_nm_film_percent": 21, "width_of_hyperbolic_range_eV": 0.0, "absorption_of_a_small_sphere_in_water_um2_per_um3": {"400 to 700 nm": 12, "700 to 1350 nm": 2.3}, "mean_interband_ε2_from_800_to_2500_nm": 56}, "ground_state": {"method": "r²SCAN", "program": "dft", "energy_above_hull_meV_per_atom": 23, "magnetic_order": "none"}, "notes_on_the_results": {"notes": ["The free electrons' plasma energy is 6.30 eV (6.4 across c and 6.1 along c). With the transitions between bands, the lowest plasmon lies at 11.72 eV, where the mean ε₁ rises through zero and ε₂, with the free electrons' part, is 0.12.", "The mean ε₂ of the transitions between bands is already over 1 at 0.3 eV, the lowest energy that is looked at, so no onset is given. A clear window, in which it stays under 1 just above the plasmon, is looked for only where the plasmon lies under 5 eV.", "The absorption of a small sphere of it in water has no strong, clear peak between 0.5 and 5 eV, but rises to 95 μm² per μm³ by 5 eV. The sphere's plasmon needs ε₁ near −3.5 and a small ε₂."]}, "run_times": {"this_property": ["r²SCAN single point with independent-particle optics (12 atoms, 196 k-points, 98-point k-mesh for the optics, 176 bands, k·p interpolation between the k-points): 98 s on 4 vCPUs (AMD EPYC)."]}}